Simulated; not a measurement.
{"formula": "SrPtF6", "space_group": "R-3", "property": "effective masses", "method": {"name": "r²SCAN without spin–orbit coupling or phonons, as the bare bands' conductivity masses, averaged over each edge's carriers at 300 K", "program": "The DFT code and BoltzTraP2 26.3.1"}, "notes": ["A carrier's mass is the harmonic mean over directions.", "The distance to the next band is the least at one k-point, among the states within 0.1 eV of the edge.", "Spin–orbit coupling on its heavy atoms can change the masses markedly.", "Coordinates of k are in the reciprocal axes of the conventional cell.", "The remaining notes are on the crystal's structure and ground state.", "In our tests on compounds of Rh, Ir, Pd, Pt or Au with oxygen or a halogen, the gap in r²SCAN was typically 30 to 50% narrower than HSE06's, which may itself be too wide.", "With spin–orbit coupling a gap in r²SCAN is usually too narrow, so it needn't be nearer the real one than the gap without."], "caution": "Some of these results are doubtful; see the notes after them.", "structure": {"cell": {"a": 5.315, "c": 15.408}, "sites": [["Sr", "3a", 0, 0, 0], ["Pt", "3b", 0, 0, 0.5], ["F", "18f", 0.0262, 0.306, 0.4251]], "relaxed_in": "r²SCAN", "starting_structure": "a calculated one, made by putting other elements into a structure from the Materials Project or the Crystallography Open Database and relaxing it with the learned potential PET-OMat"}, "values": {"electron_mass_mₑ": 4.9, "electron_masses_by_direction_mₑ": {"in the ab plane": 4.8, "along c": 5.2}, "electron_density_of_states_mass_mₑ": 10, "effective_density_of_conduction_states_at_300_K_per_cm3": 8e+20, "conduction_bottom_at": "zone-boundary point k = (0, 0.5, 1)", "distance_to_the_next_conduction_band_eV": 0.0, "hole_mass_mₑ": 9.3, "hole_masses_by_direction_mₑ": {"in the ab plane": 10, "along c": 7.8}, "hole_density_of_states_mass_mₑ": 19, "effective_density_of_valence_states_at_300_K_per_cm3": 2.1e+21, "valence_top_at": "zone-boundary point k = (0.5, 0, 0.5)", "distance_to_the_next_valence_band_eV": 0.0}, "ground_state": {"method": "r²SCAN", "program": "dft", "energy_above_hull_meV_per_atom": 36, "magnetic_order": "none"}, "notes_on_the_results": {"notes": ["The remaining notes are on the crystal's structure and ground state.", "The crystal lies 36 meV per atom above another structure of this formula, one from our own calculations in space group R-3 too but with its atoms arranged differently."], "on_the_method": {"known_error": "We have no test on bands as narrow as its electrons' and holes', whose masses depend strongly on the functional, and whose real carriers often hop as small polarons."}}, "run_times": {"this_property": ["r²SCAN single point with band energies, 2 runs (8 atoms, 81 k-points): 6 s (bands at 14 k-points) and 9 s (bands at 78 k-points) on 4 vCPUs (AMD EPYC).", "r²SCAN single point with band energies, 3 runs (8 atoms, 81 k-points): from 9 s to 10 s (both of those: bands at 320 k-points) on 16 vCPUs (AMD EPYC), summing to 29 s.", "BoltzTraP2, band interpolation and Boltzmann transport (8 atoms, 5 bands, 352 irreducible k-points): 9 s on 4 vCPUs (AMD EPYC).", "Together these used 9.3 vCPU-minutes."]}}